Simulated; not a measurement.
{"formula": "CaIrGaSn", "space_group": "Amm2", "property": "Bader charges", "method": {"name": "r²SCAN, with Bader's analysis of the density", "program": "our DFT code", "known_error": "In our tests on over 100 crystals, our DFT code's and VASP's mean charges of an element differed by 0.01 e in the median, and by about 0.3 e at most, in perchlorates, where our DFT code's match a calculation with all the electrons."}, "notes": ["A Bader charge is not an oxidation state: in a salt it's usually smaller, and in an alloy it also counts how the atoms share the space.", "Our own script averages the atoms' charges, and gives any maximum of the density on a bond between two like atoms of a non-metal or metalloid to those atoms.", "Electrons between the atoms, as in an electride, count as an atom's unless the density has a maximum there.", "The values leave out spin–orbit coupling."], "values": {"mean_charges_e": {"Ca": 1.39, "Ir": -1.62, "Ga": 0.17, "Sn": 0.06}, "mean_basin_volumes_Å3": {"Ca": 13.8, "Ir": 26.3, "Ga": 18.4, "Sn": 24.6}}, "structure": {"cell": {"a": 7.374, "b": 4.241, "c": 10.636}, "sites": [["Ca", "2a", 0, 0, 0], ["Ca", "2b", 0.5, 0, 0.1306], ["Ir", "2a", 0, 0, 0.2685], ["Ir", "2b", 0.5, 0, 0.8418], ["Ga", "4c", 0.1925, 0, 0.7184], ["Sn", "4c", 0.2954, 0, 0.4146]], "relaxed_in": "r²SCAN", "starting_structure": "a calculated one from the Open Quantum Materials Database"}, "ground_state": {"method": "r²SCAN", "program": "our DFT code", "energy_above_hull_meV_per_atom": 24, "magnetic_order": "none"}, "run_times": {"this_property": ["Our DFT code, r²SCAN single point with Bader charges (8 atoms, 540 k-points): 61 s on 4 vCPUs (Intel Xeon)."]}}